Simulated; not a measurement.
{"formula": "MgAs2O4", "space_group": "P4_2/mbc", "property": "elastic stiffness", "method": {"name": "r²SCAN, from the stresses under strains of about 1% with the atoms relaxed, at 0 K", "program": "dft", "known_error": "In our tests of r²SCAN on semiconductors and insulators without moments, the bulk modulus was typically 6% from the measured one (167 crystals), and the shear modulus 4%, mostly too high (57)."}, "notes": ["The constants are the independent ones, in Voigt's notation, with x along a and y in the plane of a and b.", "The first three moduli are a polycrystal's, as Hill's means of Reuss's and Voigt's bounds, and they give the sound speeds and the Debye temperature. The hydrostatic bulk modulus is a single crystal's, in the limit of zero pressure. The minimum conductivity is Cahill's estimate of what vibrations alone would carry in the same solid fully disordered, at high temperature, and isn't the crystal's.", "An elastically stable crystal can still have unstable vibrations.", "The remaining notes are on the crystal's structure and ground state.", "The gap in r²SCAN is typically 20 to 30% too narrow, by our tests."], "caution": "Some of these results are doubtful; see the notes after them.", "values": {"bulk_modulus_GPa": 63.4, "shear_modulus_GPa": 31.4, "young_modulus_GPa": 80.9, "poisson_ratio": 0.29, "elastically_stable": true, "elastic_constants_GPa": {"C11": 78.7, "C12": 65.7, "C13": 29.6, "C33": 172, "C44": 42.4, "C66": 55.3}, "density_g_per_cm3": 4.04, "hydrostatic_bulk_modulus_GPa": 62.4, "bulk_modulus_bounds_GPa": [62.4, 64.4], "shear_modulus_bounds_GPa": [21.2, 41.7], "universal_anisotropy_index": 4.8, "bulk_over_shear_modulus": 2.01, "young_moduli_along_x_y_z_GPa": [23.7, 23.7, 160], "linear_compressibilities_along_x_y_z_per_TPa": [6.17, 6.17, 3.69], "longitudinal_sound_speed_km_per_s": 5.11, "transverse_sound_speed_km_per_s": 2.79, "mean_sound_speed_km_per_s": 3.11, "debye_temperature_K": 385, "minimum_lattice_thermal_conductivity_W_per_m_K": 1.0}, "structure": {"cell": {"a": 8.304, "c": 5.684}, "sites": [["Mg", "4d", 0, 0.5, 0.25], ["As", "8h", 0.1709, 0.187, 0], ["O", "8g", 0.1838, 0.6838, 0.25], ["O", "8h", 0.1313, 0.3907, 0]], "relaxed_in": "r²SCAN", "starting_structure": "a calculated one from the Alexandria database"}, "ground_state": {"method": "r²SCAN", "program": "dft", "energy_above_hull_meV_per_atom": 0, "magnetic_order": "none"}, "notes_on_the_results": {"notes": ["The crystal is so anisotropic that its polycrystal's shear modulus, and what follows from that, is only a rough guide.", "The remaining notes are on the crystal's structure and ground state.", "Learned potentials relaxed some other structures of this formula and put them higher, and DFT didn't calculate them, so one may still be lower."]}, "run_times": {"this_property": ["r²SCAN relaxation in a fixed cell for the elastic constants, 5 runs (28 atoms, 54 k-points): from 10 s (2 steps) to 26 s (6 steps) on 16 vCPUs (AMD EPYC), summing to 1.8 min."]}}